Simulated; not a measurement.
{"formula": "AgGaOS", "space_group": "P2_1/c", "property": "dielectric response", "method": {"name": "r²SCAN perturbation theory, at 0 K", "program": "dft", "known_error": "In our tests against measurements, in r²SCAN, electronic permittivities over 5, in transition metals' compounds, were typically 16% too high (12 crystals), and static ones under 20 in those compounds were 13% off (10, mostly measured at room temperature)."}, "notes": ["In our tests on crystals that have gaps under 1.5 eV and no Pb or Bi, the electronic permittivity was up to 40% off.", "The indices and the reflectance, at normal incidence, hold well below the gap and above the vibrations, and the polarisability is by Clausius and Mossotti's relation. A single permittivity is a mean over directions, and the single index and the reflectance follow from the mean electronic permittivity. The principal indices are listed lowest first, and the birefringence is their spread.", "Tensors have x along a and y in the plane of a and b, and a Born tensor is that of the atom at its site's listed position, with a row for each direction of the field.", "The listed frequencies are harmonic, at Γ and transverse, with each degenerate set given once, and a negative one is imaginary. Stability away from Γ wasn't calculated.", "The remaining notes are on the crystal's structure and ground state.", "r²SCAN puts Cu's and Ag's filled d levels too high, so such a compound's gap is typically 0.6 to 1.1 eV too narrow, and can close."], "caution": "Some of these results are doubtful; see the notes after them.", "structure": {"cell": {"a": 9.218, "b": 5.508, "c": 5.834, "beta": 98.09}, "sites": [["Ag", "4e", 0.0398, 0.2183, 0.3365], ["Ga", "4e", 0.3992, 0.0887, 0.3128], ["O", "4e", 0.4578, 0.1626, 0.6294], ["S", "4e", 0.1906, 0.5384, 0.6181]], "relaxed_in": "r²SCAN", "starting_structure": "a calculated one from the Open Quantum Materials Database"}, "values": {"static_permittivity": 9.59, "electronic_permittivity": 5.39, "ionic_permittivity": 4.21, "refractive_index": 2.32, "principal_refractive_indices": [2.226, 2.299, 2.432], "birefringence": 0.205, "reflectance_below_the_gap": 0.158, "electronic_polarisability_Å3_per_formula_unit": 10.4, "static_permittivity_tensor": [[10.9, 0, 2.13], [0, 8.14, 0], [2.13, 0, 9.71]], "electronic_permittivity_tensor": [[5.47, 0, 0.48], [0, 5.29, 0], [0.48, 0, 5.4]], "born_charges_e": [{"site": "Ag", "mean": 0.89, "tensor": [[0.83, -0.13, 0.05], [-0.19, 0.9, 0.2], [0.15, 0.4, 0.94]]}, {"site": "Ga", "mean": 3.07, "tensor": [[3.89, 0.21, 0.72], [0.1, 2.56, -0.22], [0.51, -0.27, 2.76]]}, {"site": "O", "mean": -2.44, "tensor": [[-2.75, 1.16, -0.31], [0.82, -2.24, -0.51], [-0.39, -0.33, -2.34]]}, {"site": "S", "mean": -1.51, "tensor": [[-1.97, 0.19, -0.47], [0.3, -1.22, -0.08], [-0.26, -0.05, -1.35]]}], "infrared_active_frequencies_cm-1": [28, 41, 70, 75, 86, 97, 143, 200, 202, 223, 241, 247, 258, 273, 293, 373, 376, 521, 552, 644, 645], "permittivity_that_each_adds": [0.15, 0.5, 0.01, 0.49, 0.43, 0.09, 0.01, 0.17, 0.17, 0.1, 0.2, 0.1, 0.3, 0.02, 0.09, 0.06, 0.38, 0.51, 0.11, 0.13, 0.2], "other_optical_frequencies_cm-1": [-9, 29, 37, 85, 86, 99, 102, 133, 165, 165, 171, 189, 203, 246, 248, 254, 257, 330, 405, 432, 493, 527, 751, 787], "highest_polar_longitudinal_frequency_cm-1": 687}, "ground_state": {"method": "r²SCAN", "program": "dft", "energy_above_hull_meV_per_atom": 103, "magnetic_order": "none"}, "notes_on_the_results": {"notes": ["The k-mesh may be coarse for the vibrations. It wasn't refined further, since a small error in their forces would change the static permittivity by under 4%.", "The least direct gap is only 1.39 eV in r²SCAN, whose gaps are usually too narrow, so the electronic permittivity and the figures that grow with it may be too large. In our tests r²SCAN's ε∞ was 7% above measurement in GaAs, but 29% in Cu₂O, whose band edge has d states.", "Of the 4.21 that the ions add to the mean permittivity, 0.51 comes from the vibration at 521 cm⁻¹ (kinetic energy 81% O and 18% Ga), 0.50 from that at 41 cm⁻¹ (47% Ag and 41% Ga) and 0.49 from that at 75 cm⁻¹ (51% Ag, 28% S and 16% Ga).", "The lowest optical vibration's kinetic energy is 89% Ag, and the highest one's 97% O.", "The lowest frequency is too near zero to tell whether the crystal would distort, since for such a vibration a real one under 20 cm⁻¹ can't be told from an imaginary one.", "The structure's symmetry forbids piezoelectricity.", "The remaining notes are on the crystal's structure and ground state.", "The crystal's relaxation began in space group P2_1 with 16 atoms in the primitive cell, and ended within 0.03 Å of the higher symmetry of space group P2_1/c.", "Started from a learned potential's guess instead, DFT relaxes the crystal into another form, with space group P2_1/c and 18.66 Å³ per atom, which is 7 meV per atom lower, and which the energy above the hull doesn't count."]}, "run_times": {"this_property": ["r²SCAN DFPT Γ-point phonons, permittivity and Born charges with their ground state (16 atoms, 90 k-points, further k-points of its own for the field's response): 8 s on one H100 GPU."]}}